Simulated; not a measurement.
{"reaction": "[Mn(OH)₄(H₂O)₂]⁻ + H⁺ + e⁻ ⇌ [Mn(OH)₃(H₂O)₂]⁻ + H₂O", "what": "Reduction of Mn(III) with only water's ligands, at a net charge of −1, to Mn(II), with a proton for each electron", "about": "An equilibrium in water at 25 °C and infinite dilution, of the sort that decides what wet etches, cleans and polishes dissolve and keep in solution. A complex here has one central atom, and is given in its lowest form found, with whatever number of bound waters that has. Ions and ligands are crossed to fill series, so many of these species would really precipitate, polymerise or react further, or form too slowly to be seen, and none of that is considered.", "series": ["Reduction of M(III) with only water's ligands, at a net charge of −1, to M(II), with a proton for each electron", "Reduction of Mn(III) with only water's ligands, at a net charge of q, to Mn(II), with a proton for each electron"], "method": {"solvent": "There are two models of the water, both inside a continuum. The fuller one gives each solute 12 explicit outer waters, beyond any that are bound to its centre. The other has no outer waters. The continuum has no hydrogen bonds, and hydrates small or highly charged ions too weakly, so without outer waters a reaction that neutralises charge is often too favourable by many powers of ten.", "structures": "The learned potential OrbMol-v2, with a cheap continuum and corrections from DFT, searched the number of bound waters, the donors, the protons' places, the shape and the conformation. The lowest forms were then relaxed in B3LYP-D4 by PySCF, in C-PCM water with SMD's radii, with def2-SVP on H to F, def2-TZVP on heavier atoms (less the main groups' f functions), and diffuse functions on N, chalcogens and halogens. They were ranked by their free energy in ωB97M-V, the main method, less 8 kJ/mol for each bound water, which is our estimate of its gain from outer waters. The lowest was given outer waters, as were any close second and any likely form with one or two more bound waters, which may last only among outer ones. The lowest of those was then taken, by that method and the potential's vibrations, or by DFT's own where those were in doubt. It's used in every method. The model with no outer waters uses the form from which that cluster was begun, which needn't be its own lowest. Except under its clusters, a species is described below as it is with no outer waters.", "outer_waters": "The learned potential searched about 250 arrangements of the outer waters on that form, and B3LYP-D4 relaxed the whole of the likeliest cluster in which the solute keeps its protons and ligands. Its vibrations are from one-sided differences of DFT's forces, less the potential's estimate of their anharmonic error. A solute X has the chemical potential of X(H₂O)₁₂, less that of (H₂O)₁₂ at a twelfth of the liquid's concentration. One minimum so stands for the liquid's many arrangements. Bound waters may come off as it relaxes, which leaves more than 12 outer ones, and those further ones are subtracted at water's own chemical potential. The solute's conformation isn't searched again among the waters, so it may keep an inner hydrogen bond that they would really open. A free ligand, or an ion with only water's ligands, usually has the mean of two or three independent searches. Any CCSD(T) value with outer waters is ωB97M-V's, plus what CCSD(T) changes in the reaction without them, in which each proton is for this counted as H₃O⁺ less H₂O. There is none if a species has another form among the waters.", "free_energies": "All methods share the terms for nuclear motion: a rigid rotor with B3LYP-D4's unscaled harmonic vibrations, from differences of its forces, with Grimme's free-rotor entropy for modes under about 100 cm⁻¹. Small imaginary wavenumbers, which waters' nearly free turns often give, count as real. The terms include the spin's multiplicity and the symmetry number, which for a complex and its clusters is that of its donors on the nearest ideal polyhedron, halved if it's chiral and its ligand isn't. A linear complex has the whole molecule's, if that is larger. Other forms, conformers and orbital degeneracy aren't counted. Solutes are at 1 mol/L, and water is the pure liquid.", "stand_ins": "So it searched again, with a closed-shell element standing in for the centre, for the forms and outer waters of [Mn(OH)₄(H₂O)₂]⁻, and for the forms and outer waters of [Mn(OH)₃(H₂O)]⁻. DFT relaxed both results with the real element, and the second was taken if it was clearly lower or a new form.", "energies": "Final energies are single points by PySCF, in the def2-TZVPD basis with density fitting, in SMD's continuum of water at 25 °C, with SMD18's radii for Br and I and at least 2 Å for each metal. Elements past Kr have def2's scalar-relativistic core potentials, and there is no other relativity, no spin–orbit coupling and no counterpoise correction. The second continuum is C-PCM, with 1.2 times the van der Waals radii (1.32 Å for H, and at least 2.4 Å for metals) and no surface tensions. The values in a vacuum are on the same structures. There most ions with two or more negative charges don't bind their last electrons, which only the basis holds in. Open shells are unrestricted. Several fillings of the centre's open shell were tried where its levels lie close.", "water": "With outer waters, a water molecule's chemical potential is the step from (H₂O)₁₂ to (H₂O)₁₃, by the means of about 16 searches of each. Without them, it's that of one molecule in the continuum, at 55.34 mol/L.", "electrons": "The electron is at the standard hydrogen electrode, with H₂ gas at 1 bar calculated in the same method.", "properties": "Charges, spins and Wiberg's bond orders are of ωB97M-V's orbitals in SMD, in intrinsic atomic orbitals that are built on the free atoms' Hartree–Fock orbitals. The frontier levels are that calculation's too, where the lowest empty one is often a diffuse state, and the dipole is about the centre of mass.", "tests": "Of 464 species that were searched again with twice the starts, 13 came out over 14 kJ/mol lower with outer waters, which is 2.5 powers of ten in a constant, and 13 as much higher. The largest fall was 25 kJ/mol. Of 925 searches of outer waters on ions that had several, 1 ended over 25 kJ/mol above their middle one, or the lower of two. Such a stray is left out, but wouldn't be noticed in a complex with a ligand, which nearly always has only one. In 189 reactions with no outer waters, ωB97M-V/def2-QZVPPD was 2.9 kJ/mol from the main method on average (4.2% of their free energies' mean size). In 189 reactions with no outer waters, ωB97M-V by Psi4 was 0.9 kJ/mol from the main method on average (1.3% of their free energies' mean size).", "runs": "The runs below include those on rival forms, whose warnings needn't apply to the forms that are used."}, "doubts": ["Some of these results are doubtful; see the notes after them."], "results": [{"model": "with 12 outer waters", "equation": "[Mn(OH)₄(H₂O)₂]⁻ + H⁺ + e⁻ ⇌ [Mn(OH)₃(H₂O)₂]⁻ + H₂O", "known_error": "Against 76 potentials that were measured, or follow from measured constants, ωB97M-V's values with 12 outer waters were 0.20 V off on average (34% of their mean size), with a mean error of +0.12. The other methods' average misses were: PBE0-D3(BJ) 0.19, r²SCAN-D4 0.31, CCSD(T) 0.08 (on 12). Between like-charged cases that differ only in the ion or the ligand, the 104 changes were off by 35% of their measured mean size, and 96% of the 83 of 0.2 V or more had the right sign. Within one oxidation state, the 46 changes were off by 14% of their measured mean size, and 100% of the 35 of 0.2 V or more had the right sign. The check of ωB97M-V, whose marks were 0.3 V, 50% and 85%, was passed. For the 6 with this case's charges, the mean error was +0.17, with a standard deviation of 0.39. For the 7 with this ion, the mean error was +0.19, with a standard deviation of 0.16. For the 47 with only water's ligands, the mean error was +0.14, with a standard deviation of 0.27.", "scatter": "Independent searches of one solute's outer waters scatter by about 6 kJ/mol, which here is a standard deviation of about 0.06 in the value.", "standard potential against the hydrogen electrode, in V": {"ωB97M-V": 0.51, "PBE0-D3(BJ)": 0.54, "r²SCAN-D4": -0.06}, "agreement": "The 3 methods differ in sign, and span 0.60, or 118% of ωB97M-V's value. They share the structures and the model of the water, whose errors aren't in that spread."}, {"model": "with no outer waters", "equation": "[Mn(OH)₄(H₂O)₂]⁻ + H⁺ + e⁻ ⇌ [Mn(OH)₃(H₂O)]⁻ + 2 H₂O", "known_error": "Against 76 potentials that were measured, or follow from measured constants, ωB97M-V's values with no outer waters were 0.47 V off on average (83% of their mean size), with a mean error of +0.43. The other methods' average misses were: PBE0-D3(BJ) 0.36, r²SCAN-D4 0.27, LC-ωPBE-D3(BJ) 0.44, CCSD(T) 0.29 (on 12). Between like-charged cases that differ only in the ion or the ligand, the 104 changes were off by 29% of their measured mean size, and 99% of the 83 of 0.2 V or more had the right sign. Within one oxidation state, the 46 changes were off by 18% of their measured mean size, and 100% of the 35 of 0.2 V or more had the right sign. The check of ωB97M-V, whose marks were 0.3 V, 50% and 85%, was missed. For the 6 with this case's charges, the mean error was +0.29, with a standard deviation of 0.45. For the 7 with this ion, the mean error was +0.57, with a standard deviation of 0.27. For the 47 with only water's ligands, the mean error was +0.43, with a standard deviation of 0.37.", "standard potential against the hydrogen electrode, in V": {"ωB97M-V": 0.51, "PBE0-D3(BJ)": 0.46, "r²SCAN-D4": -0.17, "LC-ωPBE-D3(BJ)": 0.55}, "agreement": "The 4 methods differ in sign, and span 0.72, or 141% of ωB97M-V's value. They share the structures and the model of the water, whose errors aren't in that spread.", "in_another_continuum": {"ωB97M-V in C-PCM": 0.48}}], "change_per_unit_of_pH_V": -0.059, "free_energy's_parts_kJ_per_mol, with H₂ as the reductant": {"ωB97M-V energy in a vacuum": 57.8, "ωB97M-V SMD solvation": -61.6, "B3LYP-D4 nuclear motion, with spin and symmetry": -45.6, "total with no outer waters": -49.3, "ωB97M-V change to the model with outer waters": 0.3, "total with 12 outer waters": -49.0}, "species": [{"species": "[Mn(OH)₄(H₂O)₂]⁻", "spin": "quintet", "spins_tried": ["quintet"], "ωB97M-V_⟨S²⟩": 6.037, "coordination_number": 6, "shape": "octahedral", "opposite_each_other": ["H₂O and H₂O", "OH and OH", "OH and OH"], "bonds_to_the_centre": [{"donor": "OH", "B3LYP-D4_lengths_Å": [1.911, 1.911, 1.912, 1.912], "ωB97M-V_bond_orders": [0.47, 0.47, 0.47, 0.47]}, {"donor": "H₂O", "B3LYP-D4_lengths_Å": [2.51, 2.511], "ωB97M-V_bond_orders": [0.09, 0.09]}], "ωB97M-V_charges_e": {"Mn": 1.63, "OH, on average": -0.68, "H₂O, on average": 0.04}, "ωB97M-V_spin_on_the_centre": 3.87, "most_positive_proton": {"on": "O", "ωB97M-V_charge_e": 0.416, "B3LYP-D4_bond_length_Å": 0.97}, "ωB97M-V_levels_eV": {"highest filled": -9.58, "lowest empty": 0.712}, "ωB97M-V_dipole_D": 0.19, "ωB97M-V_SMD_solvation_energy_kJ_per_mol": -362.9, "B3LYP-D4_zero_point_energy_kJ_per_mol": 256.8, "symmetry_number": 8, "searched": {"relaxations by the learned potential": 528, "constitutions ranked by DFT": 12, "forms that DFT began to relax": 16}, "other_forms": [{"form": "[Mn(OH)₄(H₂O)]⁻", "spin": "quintet", "shape": "square pyramidal", "donors": {"OH": 4, "H₂O": 1}, "free_energy_above_it_with_no_outer_waters_kJ_per_mol": {"ωB97M-V": -9.2, "PBE0-D3(BJ)": -13.3, "r²SCAN-D4": -10.7, "LC-ωPBE-D3(BJ)": -14.1}}, {"form": "[Mn(OH)₄]⁻", "spin": "quintet", "shape": "square planar", "donors": {"OH": 4}, "free_energy_above_it_with_no_outer_waters_kJ_per_mol": {"ωB97M-V": -0.9, "PBE0-D3(BJ)": -11.7, "r²SCAN-D4": -4.8, "LC-ωPBE-D3(BJ)": -13.0}}], "B3LYP-D4_harmonic_wavenumbers_cm⁻¹": "118i 80 81 98 123 124 125 135 143 214 227 230 253 254 284 293 298 310 321 336 347 428 520 521 522 730 736 751 757 1578 1580 3760 3762 3804 3804 3804 3806 3839 3840", "B3LYP-D4_atoms_Å": "Mn 0.000 0.000 0.000; O -0.650 1.743 0.439; O 1.435 0.216 1.245; O -1.436 -0.218 -1.242; O 0.651 -1.741 -0.442; O -1.433 -0.988 1.809; O 1.439 1.006 -1.796; H -1.991 0.575 -1.245; H 0.858 1.194 -2.550; H 0.072 -2.150 -1.102; H 1.991 -0.577 1.245; H -0.070 2.154 1.097; H -0.854 -1.097 2.580; H 2.018 0.295 -2.112; H -2.052 -0.289 2.072", "forms_compared_with_outer_waters": {"about": "Each is from its own search, and as DFT left it. Their free energies are by ωB97M-V and the learned potential's vibrations, and are unsure by about 10 kJ/mol. ", "forms": [{"form": "[Mn(OH)₄(H₂O)₂]⁻", "spin": "quintet", "shape": "octahedral", "donors": {"OH": 4, "H₂O": 2}, "free_energy_kJ_per_mol": 0}, {"form": "[Mn(OH)₄(H₂O)]⁻", "spin": "quintet", "shape": "square pyramidal", "donors": {"OH": 4, "H₂O": 1}, "free_energy_kJ_per_mol": 5}]}, "its_clusters_with_outer_waters": [{"hydrogen_bonds_given_to_the_outer_waters": 6, "hydrogen_bonds_taken_from_them": 9, "ωB97M-V_charge_on_them_e": -0.51, "B3LYP-D4_bonds_to_the_centre_Å": {"OH": [1.918, 1.922, 1.922, 1.927], "H₂O": [2.409, 2.476]}, "ωB97M-V_chemical_potential_less_that_with_no_outer_waters_kJ_per_mol": -31.1}, {"hydrogen_bonds_given_to_the_outer_waters": 7, "hydrogen_bonds_taken_from_them": 10, "ωB97M-V_charge_on_them_e": -0.54, "B3LYP-D4_bonds_to_the_centre_Å": {"OH": [1.911, 1.923, 1.923, 1.923], "H₂O": [2.411, 2.502]}, "ωB97M-V_chemical_potential_less_that_with_no_outer_waters_kJ_per_mol": -29.7}], "the_first_cluster's_B3LYP-D4_atoms_Å": "Mn 0.000 0.000 0.000; O -0.907 1.700 0.026; O 1.308 0.630 1.259; O -1.306 -0.691 -1.229; O 0.897 -1.696 -0.018; O -1.507 -0.669 1.847; O 1.416 0.704 -1.818; H -2.051 -0.081 -1.337; H 1.096 1.614 -2.019; H 0.574 -2.280 -0.719; H 2.185 0.255 1.057; H -0.502 2.284 0.692; H -0.968 -0.505 2.648; H 1.091 0.151 -2.562; H -2.222 0.007 1.825; O 1.281 3.425 4.605; H 0.437 3.654 5.022; H 1.500 2.524 4.954; O -2.004 -3.386 1.782; H -1.951 -2.409 1.885; H -2.001 -3.492 0.803; O 1.736 4.730 -0.239; H 2.688 4.618 -0.382; H 1.533 4.198 0.575; O 0.175 3.183 -1.991; H -0.348 2.692 -1.306; H 0.749 3.778 -1.455; O 0.688 -0.544 3.569; H 0.978 -0.065 2.739; H 0.797 -1.493 3.329; O -3.295 1.308 1.128; H -2.446 1.555 0.657; H -3.483 2.051 1.721; O 0.809 -3.072 2.321; H -0.128 -3.357 2.286; H 0.904 -2.580 1.463; O -1.915 -3.300 -1.009; H -1.747 -2.321 -1.105; H -2.754 -3.461 -1.464; O 0.051 -1.054 -3.514; H -0.412 -0.639 -4.256; H -0.558 -0.949 -2.731; O 1.957 0.903 5.467; H 1.501 0.288 4.835; H 1.594 0.686 6.339; O 0.990 3.178 1.843; H 1.083 3.300 2.816; H 1.224 2.223 1.667; O 3.491 -1.176 0.343; H 3.786 -1.720 1.087; H 2.564 -1.488 0.151"}, {"species": "[Mn(OH)₃(H₂O)]⁻", "spin": "sextet", "spins_tried": ["sextet"], "ωB97M-V_⟨S²⟩": 8.754, "coordination_number": 4, "shape": "distorted tetrahedral", "bonds_to_the_centre": [{"donor": "OH", "B3LYP-D4_lengths_Å": [2.017, 2.019, 2.019], "ωB97M-V_bond_orders": [0.32, 0.32, 0.32]}, {"donor": "H₂O", "B3LYP-D4_lengths_Å": [2.287], "ωB97M-V_bond_orders": [0.12]}], "ωB97M-V_charges_e": {"Mn": 1.38, "OH, on average": -0.81, "H₂O": 0.06}, "ωB97M-V_spin_on_the_centre": 4.75, "most_positive_proton": {"on": "O", "ωB97M-V_charge_e": 0.427, "B3LYP-D4_bond_length_Å": 0.971}, "ωB97M-V_levels_eV": {"highest filled": -8.273, "lowest empty": 0.679}, "ωB97M-V_dipole_D": 9.13, "ωB97M-V_SMD_solvation_energy_kJ_per_mol": -362.8, "B3LYP-D4_zero_point_energy_kJ_per_mol": 151.0, "symmetry_number": 3, "searched": {"relaxations by the learned potential": 528, "constitutions ranked by DFT": 14, "forms that DFT began to relax": 17}, "other_forms": [{"form": "[Mn(OH)₃]⁻", "spin": "sextet", "shape": "trigonal planar", "donors": {"OH": 3}, "free_energy_above_it_with_no_outer_waters_kJ_per_mol": {"ωB97M-V": 13.3, "PBE0-D3(BJ)": 7.7, "r²SCAN-D4": 11.0, "LC-ωPBE-D3(BJ)": 7.1}}], "B3LYP-D4_harmonic_wavenumbers_cm⁻¹": "49i 38 70 81 85 92 105 130 145 237 344 419 425 427 444 504 518 526 1575 3752 3816 3817 3817 3828", "B3LYP-D4_atoms_Å": "Mn 0.000 0.000 0.000; O 0.101 -1.819 0.870; O 1.566 -0.279 -1.644; O 0.851 1.440 1.132; O -1.602 0.580 -1.079; H 1.853 -1.200 -1.753; H -0.460 -2.499 0.472; H -2.168 -0.135 -1.404; H 0.478 2.325 1.019; H 1.265 -0.005 -2.526", "forms_compared_with_outer_waters": {"about": "Each is from its own search, and as DFT left it. Their free energies are by ωB97M-V and the learned potential's vibrations, and are unsure by about 10 kJ/mol. ", "forms": [{"form": "[Mn(OH)₃(H₂O)₂]⁻", "spin": "sextet", "shape": "trigonal bipyramidal", "donors": {"OH": 3, "H₂O": 2}, "free_energy_kJ_per_mol": 0}, {"form": "[Mn(OH)₃(H₂O)]⁻", "spin": "sextet", "shape": "tetrahedral", "donors": {"OH": 3, "H₂O": 1}, "free_energy_kJ_per_mol": 7}]}, "its_clusters_with_outer_waters": [{"its_form_in_this_cluster": {"form": "[Mn(OH)₃(H₂O)₂]⁻", "spin": "sextet", "shape": "trigonal bipyramidal", "donors": {"OH": 3, "H₂O": 2}}, "hydrogen_bonds_given_to_the_outer_waters": 6, "hydrogen_bonds_taken_from_them": 7, "ωB97M-V_charge_on_them_e": -0.5, "B3LYP-D4_bonds_to_the_centre_Å": {"OH": [2.052, 2.082, 2.096], "H₂O": [2.336, 2.345]}, "ωB97M-V_chemical_potential_less_that_with_no_outer_waters_kJ_per_mol": -48.2}, {"its_form_in_this_cluster": {"form": "[Mn(OH)₃(H₂O)₂]⁻", "spin": "sextet", "shape": "trigonal bipyramidal", "donors": {"OH": 3, "H₂O": 2}}, "hydrogen_bonds_given_to_the_outer_waters": 6, "hydrogen_bonds_taken_from_them": 7, "ωB97M-V_charge_on_them_e": -0.48, "B3LYP-D4_bonds_to_the_centre_Å": {"OH": [2.072, 2.081, 2.094], "H₂O": [2.27, 2.352]}, "ωB97M-V_chemical_potential_less_that_with_no_outer_waters_kJ_per_mol": -48.1}], "the_first_cluster's_B3LYP-D4_atoms_Å": "Mn 0.000 0.000 0.000; O 0.495 -1.647 1.199; O 2.223 -0.056 -0.744; O 0.132 1.618 1.255; O -0.537 0.145 -2.006; H 2.765 -0.324 0.029; H 0.465 -2.497 0.738; H 0.080 -0.384 -2.539; H 0.052 2.496 0.842; H 2.569 0.816 -1.077; O -2.272 -0.207 0.499; H -2.676 -0.695 -0.253; H -2.300 -0.784 1.291; O 0.250 2.598 -2.442; H -0.082 2.911 -3.296; H -0.101 1.650 -2.321; O 0.355 4.217 -0.168; H 1.290 4.126 0.111; H 0.290 3.692 -0.997; O 1.757 -1.646 -2.933; H 2.034 -1.119 -2.147; H 2.319 -1.329 -3.654; O 2.964 -0.994 1.735; H 3.519 -1.743 1.993; H 2.021 -1.351 1.604; O 3.019 3.650 0.677; H 2.937 2.946 1.372; H 3.711 4.256 0.981; O -1.509 -1.454 2.914; H -1.373 -0.535 3.255; H -0.715 -1.603 2.311; O -1.656 -3.263 4.939; H -0.890 -3.109 5.512; H -1.570 -2.590 4.215; O -2.879 -1.047 -2.052; H -1.969 -0.609 -2.122; H -2.733 -1.977 -2.278; O 2.426 1.660 2.443; H 1.513 1.638 1.980; H 2.795 0.770 2.256; O -1.043 1.181 3.589; H -0.272 1.244 4.192; H -0.650 1.401 2.689; O 1.428 1.436 4.987; H 1.736 0.590 5.347; H 1.869 1.512 4.102; O 2.925 2.339 -1.762; H 2.010 2.518 -2.081; H 3.020 2.876 -0.943"}], "notes_on_the_results": {"doubts": ["[Mn(OH)₄(H₂O)₂]⁻: It has an imaginary wavenumber of 118i cm⁻¹, which was counted as real, so it may not be a minimum."]}, "run_times": ["a search by a learned potential (OrbMol-v2, with a cheap continuum), with single points by B3LYP-D4 in C-PCM water in PySCF, 3 runs (3 to 13 atoms): 18 to 120 s each on 8 vCPUs (AMD EPYC).", "relaxation of the likeliest forms by B3LYP-D4 in C-PCM water, in PySCF, 6 runs (12 to 16 atoms): 198 to 483 s each on 8 vCPUs (AMD EPYC, Intel Xeon).", "a search by a learned potential (OrbMol-v2, with a cheap continuum), with single points and forces by B3LYP-D4 in C-PCM water in PySCF, 2 runs (15 to 16 atoms): 138 to 166 s each on 8 vCPUs (AMD EPYC).", "a search by a learned potential (OrbMol-v2, with a cheap continuum and a closed-shell stand-in for the centre), with single points and forces by B3LYP-D4 in C-PCM water in PySCF, 4 runs (9 to 16 atoms): 71 to 157 s each on 8 vCPUs (AMD EPYC, Intel Xeon).", "relaxation of the likeliest forms by B3LYP-D4 in C-PCM water, in PySCF, 4 runs (3 to 10 atoms): 17 to 349 s each on 4 vCPUs (AMD EPYC).", "vibrations by B3LYP-D4 in C-PCM water, in PySCF, 5 runs (2 to 10 atoms): 5 to 245 s each on 4 vCPUs (AMD EPYC, Intel Xeon).", "def2-TZVPD single points in PySCF, in four functionals in SMD water, and in ωB97M-V also in C-PCM and a vacuum, 12 runs (2 to 15 atoms): 5 to 421 s each on 4 vCPUs (AMD EPYC, Intel Xeon).", "vibrations by B3LYP-D4 in C-PCM water, in PySCF, 2 runs (12 to 15 atoms): 127 to 182 s each on 16 vCPUs (AMD EPYC).", "a search of outer waters by a learned potential (OrbMol-v2, with a cheap continuum), 8 runs (46 to 51 atoms): 411 to 952 s each on 32 vCPUs (AMD EPYC, Intel Xeon).", "relaxation with outer waters by B3LYP-D4 in C-PCM water, in PySCF, 16 runs (46 to 51 atoms): 620 to 2,209 s each on 16 vCPUs (AMD EPYC, Intel Xeon).", "a search of outer waters by a learned potential (OrbMol-v2, with a cheap continuum), with a closed-shell stand-in for the centre, 8 runs (46 to 51 atoms): 547 to 1,292 s each on 32 vCPUs (AMD EPYC, Intel Xeon).", "def2-TZVPD single points in PySCF, in three functionals in SMD water, 8 runs (46 to 51 atoms): 952 to 1,444 s each on 16 vCPUs (AMD EPYC, Intel Xeon).", "vibrations with outer waters by B3LYP-D4 in C-PCM water, in PySCF, 10 runs (49 to 51 atoms): 1,194 to 1,837 s each on 32 vCPUs (AMD EPYC, Intel Xeon).", "a search for forms with more bound waters by a learned potential (OrbMol-v2, with a cheap continuum), with single points by B3LYP-D4 in C-PCM water in PySCF (16 atoms): 74 s on 8 vCPUs (AMD EPYC).", "relaxation by B3LYP-D4 in C-PCM water, in PySCF (2 atoms): 17 s on 4 vCPUs (AMD EPYC)."]}